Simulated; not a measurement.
{"formula": "NaHgPO4", "space_group": "Cmcm", "property": "orbital make-up of the electronic states", "method": {"name": "r²SCAN, with Löwdin's projections of the states", "program": "our DFT code", "known_error": "In our tests on 61 crystals, our DFT code and VASP agreed within 0.05 eV on a centre and 1 point on a share nine times in ten, but another choice of orbitals often changes a share by 10 to 60% of itself, and typically moves a centre by 0.1 eV, or by 0.3 for an early metal's d and 0.7 for a metal's p."}, "notes": ["Our DFT code projects the states on free atoms' orbitals, made orthogonal by Löwdin's method, and our own script averages over energy, so counts and shares are approximate.", "A shell's centre is the mean energy of the middle 80% of its filled states, over all its element's atoms, and its marks are the means around their 10% and 90% points. Its count includes its share of the bonds, so a formally empty shell has one too.", "What a shell has below the lowest energy that is counted, as in the 2s bands of N, O and F, is left out, so its count can be short.", "Energies are from the valence-band top, and states are counted down to −12 eV, or −17 for Hg 5d. A shell may have gaps between its marks, so its centre is a mean and needn't be a level. Weight in a distant band can pull a mark far out, and the centre too.", "The shares of the highest filled and the lowest empty state are means over any states that are degenerate with them. Those within 0.3 eV can differ, since a flatter band nearby can outweigh that state.", "These states are calculated without spin–orbit coupling, which would split Hg 5d.", "The remaining notes are on the crystal's structure and ground state.", "The gap in r²SCAN is typically 20 to 30% too narrow, by our tests."], "caution": "Some of these results are doubtful; see the notes after them.", "structure": {"cell": {"a": 5.858, "b": 9.394, "c": 6.464}, "sites": [["Na", "4a", 0, 0, 0], ["Hg", "4c", 0, 0.3059, 0.25], ["P", "4c", 0, 0.6391, 0.25], ["O", "8f", 0, 0.254, 0.5645], ["O", "8g", 0.2151, 0.5468, 0.25]], "relaxed_in": "r²SCAN", "starting_structure": "a calculated one from the Materials Project"}, "values": {"filled_shells": {"Hg 5d": {"electrons_per_atom": 9.8, "centre_eV": -4.89, "lower_mark_eV": -6.3, "upper_mark_eV": -2.8}, "P 3p": {"electrons_per_atom": 1.1, "centre_eV": -4.8, "lower_mark_eV": -6.5, "upper_mark_eV": -2.7}, "O 2p": {"electrons_per_atom": 5.1, "centre_eV": -2.6, "lower_mark_eV": -6.3, "upper_mark_eV": -0.3}}, "shares_within_0.3_eV_of_the_valence_band_top_percent": {"O 2p": 90, "Hg 5d": 7, "the rest": 2}, "shares_within_0.3_eV_of_the_conduction_band_bottom_percent": {"O 2p": 14, "Hg 5d": 6, "P 3p": 2, "the rest": 78}, "shares_of_the_highest_filled_state_percent": {"O 2p": 79, "Hg 5d": 15, "the rest": 6}, "shares_of_the_lowest_empty_state_percent": {"O 2p": 11, "Hg 5d": 7, "P 3p": 2, "the rest": 80}}, "ground_state": {"method": "r²SCAN", "program": "our DFT code", "energy_above_hull_meV_per_atom": 0, "magnetic_order": "none"}, "notes_on_the_results": {"notes": ["The rest of the states lies in shells that aren't named, such as most elements' outer s, or in no orbital, as between the atoms. At the conduction-band bottom it is so large that the named shells are a poor description. Most metals' empty p shells aren't projected on, so their neighbours' counts and shares take in part of that weight."]}, "run_times": {"this_property": ["Our DFT code, r²SCAN single point with density of states (14 atoms, 100 k-points, 1,089-point k-mesh for the density of states): 14 s on 16 vCPUs (AMD EPYC)."]}}